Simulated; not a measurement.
{"step": "AlH(CH3)2* → Al(CH3)2* + H*", "covered_by": "Cl*, 6 in the cell, or 5.6 a nm²", "face": "RuAl(100)", "about": "Part of a network of reactions for the thermal atomic layer deposition of RuAl on itself. The slab was cut from the crystal at rev-vdW-DF2's lattice (a = 2.993 Å), and is 8.8 Å thick, with its lowest 57% of atoms held and Al outermost. In rev-vdW-DF2 it had the lowest surface energy of 8 endings of 5 low-index faces that aren't polar, each in its smallest cell, at chemical potentials midway between those of the film's equilibria with its two neighbouring solids. In rev-vdW-DF2's tests of this slab with Cl, CO and an adatom, a finer k-mesh than the energies' moved an energy of adsorption by up to 0.02 eV (0.9%), a wider cell (where the site was the same) by 0.02 eV (0.9%), and more held layers by 0.02 eV (1.2%), where the percentages are of those energies' mean size.", "method": "Plane-wave PAW DFT in our DFT code. rev-vdW-DF2 made the structures and vibrations, from starts that learned potentials proposed, and r²SCAN+rVV10, optB88-vdW and RPBE are single points on those structures. optB88-vdW is close kin to rev-vdW-DF2, so their agreement shows little. RPBE has no dispersion, so it binds large fragments too weakly, to the slab and to each other. A star marks what is adsorbed. Energies are electronic, with no zero-point energy unless they say so. PET-MAD ran with D3 dispersion. The slab is Al48Ru36, with its lowest 48 atoms held, in a cell of 1.07 nm² by 25 Å, with a dipole correction. Its k-mesh is 2×2 shifted for structures and 3×3 for energies, which are extrapolated from a Gaussian smearing of 0.2 eV. Each energy had a search for lower electronic states. rev-vdW-DF2's also tested for a magnet, and the other methods have spin only where it found one. In a bond or a structure the slab's atoms are marked (s) and the layer's (l), and z is from the slab's highest atom under the layer alone. Atoms count as bonded within 1.22 times the sum of their covalent radii plus 0.1 Å, and hollows of different stacking aren't told apart. Wavenumbers are with the slab held still, so by the reduced mass the stretch of a bond to one of its atoms is too low, by up to about half where that atom is much the lighter. The layer is held still too, so the stretch of a heavy atom's bond to one of its light atoms can be several times too low. The layer's copies are spectators, and whatever the equation names is added to them. Every structure has that same count, which stay whole on the slab but are arranged anew, and its energy is taken against the layer alone, as its own search arranged it, which needn't be the lowest way. What is added can squeeze the spectators into the rest of a small cell, which can cost more than on a wide face at this coverage. Only a metal atom that is added, bare or in a complex, may bond to spectators, and not if one of its ligands is their like. Any other bond to one counts as another species, and so as another step. Whether such a layer would form, or last at a process's temperature, isn't tested here. Each reactant and product is at its lowest found, in a cell of its own with the whole layer. But AlH(CH3)2* was sought by landing the free molecule, so a lower form may lie behind a barrier. A path may pass through such a form, and the values still count from the given one.", "the_layer_alone_in_rev-vdW-DF2": {"copies_by_their_bonds": {"Cl to 1 Al": 3, "Cl to 2 Al": 3}}, "search": "The learned potential PET-MAD began 18 scans and 40 guesses with the bonds half made, tried tops in 80 further arrangements of the spectators, and refined the lowest. DFT tried 3 of its lowest paths, and a lower one may exist. Moves between sites, of the spectators too, are taken to be faster than the step.", "known_errors": ["Against 15 barriers of small molecules on Ru, Rh, Ir and NiAl, derived from measurements (three are those of functionals that match molecular beams, one of them RPBE), the mean absolute error was 0.41 eV (46% of the mean size) in rev-vdW-DF2, 0.50 (55%) in r²SCAN+rVV10, 0.35 (39%) in optB88-vdW and 0.16 (18%) in RPBE. On average rev-vdW-DF2 put the 7 from the gas 0.56 eV (77%) too low, the 5 splittings on the surface 0.29 eV (31%) too low and the 3 recombinations 0.28 eV (22%) too high. In rev-vdW-DF2, 29 differences between them of over 0.2 eV (0.87 on average) were 58% off, and 86% had the right sign. So rev-vdW-DF2 missed our pass mark (0.2 eV and 25%, with differences under 50% off and 85% right in sign). RPBE met it. Trends between faces are barely tested. No measured case had a halogen, a precursor or a large ligand, or was on Mo or a silicide.", "In all 26 whole reactions that were checked against tabulated enthalpies (of metal halides, carbonyls and RuO₄), all four methods put the way from the gaseous precursor to the film too far uphill, by a mean 1.6 to 1.9 eV a molecule (47% to 57% of the mean size). Their spread doesn't show this error, and how it's shared among the steps is unknown.", "That check is of clean faces. Among spectators only two values were checked, water's binding among O on Ru and CO's barrier to burning among O on Rh (with 0.44 of a layer, against the measured 0.5), and the mean absolute error was 0.18 eV (20% of the mean size) in rev-vdW-DF2, 0.33 (37%) in r²SCAN+rVV10, 0.18 (21%) in optB88-vdW and 0.27 (30%) in RPBE. These are too few for a pass.", "A lower arrangement may exist. A fragment that is no step's reactant has seldom had such a start.", "Of 161 random states and tops on covered faces, a search twice as long from another seed found one lower by over 0.1 eV for 29 (18%), by 1.12 eV at most, and only a higher one for 25. It found one for 1 of the 2 that had none.", "In 14 random cases with no spin in the narrower cells, VASP's r²SCAN+rVV10 gave the saddles' heights over their two ends within 0.008 eV of this program's on average (1.0% of their mean size), and 0.04 eV at worst."], "outcome": "The top is a saddle that was converged on DFT's forces, with a negative curvature along its mode. DFT relaxations from its two sides gave the structures before and after it. Those could stop at 0.05 eV/Å, so either may be a shelf and no true minimum.", "top_above_the_reactants_eV": {"covered": {"rev-vdW-DF2": 0.91, "r²SCAN+rVV10": 1.08, "optB88-vdW": 0.85, "RPBE": 0.83, "range": "0.25 eV, 27% of their mean size (0.23 eV without RPBE)"}, "clean": {"rev-vdW-DF2": 1.08, "r²SCAN+rVV10": 1.28, "optB88-vdW": 1.05, "RPBE": 1.0}}, "top_above_the_free_molecule_eV": {"covered": {"rev-vdW-DF2": -1.42, "r²SCAN+rVV10": -1.68, "optB88-vdW": -1.43, "RPBE": -0.19, "range": "1.49 eV, 126% of their mean size (0.26 eV without RPBE)", "signs": "agree"}, "clean": {"rev-vdW-DF2": -0.91, "r²SCAN+rVV10": -0.96, "optB88-vdW": -0.92, "RPBE": -0.28}}, "top_above_the_products_eV": {"covered": {"rev-vdW-DF2": 0.97, "r²SCAN+rVV10": 1.24, "optB88-vdW": 0.86, "RPBE": 0.96, "range": "0.38 eV, 38% of their mean size (0.38 eV without RPBE)"}, "clean": {"rev-vdW-DF2": 0.23, "r²SCAN+rVV10": 0.22, "optB88-vdW": 0.24, "RPBE": 0.24}}, "reaction_energy_eV": {"covered": {"rev-vdW-DF2": -0.06, "r²SCAN+rVV10": -0.16, "optB88-vdW": -0.01, "RPBE": -0.13, "range": "0.15 eV, of values near zero (0.15 eV without RPBE)", "signs": "too near zero to tell"}, "clean": {"rev-vdW-DF2": 0.85, "r²SCAN+rVV10": 1.06, "optB88-vdW": 0.81, "RPBE": 0.76}}, "rise_of_the_top_from_the_clean_face_eV": {"rev-vdW-DF2": -0.51, "r²SCAN+rVV10": -0.73, "optB88-vdW": -0.5, "RPBE": 0.1, "range": "0.83 eV, 180% of their mean size (0.23 eV without RPBE)", "signs": "differ, but only by RPBE's"}, "entrance": "PET-MAD pressed the molecule through the layer onto the slab and lifted it off in several ways, and DFT relaxed only the highest point of the lowest one or two, with the height of its centre held and springs that keep its bonds from stretching far, which can raise it. A point whose layer then moved by over 0.8 Å is passed over, so the easiest way in may be lower. It lay 3.5 Å from the slab, and at -0.53 eV against the free molecule in rev-vdW-DF2. So no clear barrier over the gas was seen, but the potential may hide one further in.", "rates": {"about": "By transition-state theory, at kT/h over the highest in free energy of the top and the two sides, with no tunnelling, diffusion or count of equivalent paths. Where two fragments meet, a constant is per site, and is to be multiplied by both coverages. The adsorbate's atoms vibrate harmonically on a rigid slab, with imaginary modes and those under 50 cm⁻¹ raised to that, which understates the entropy of what is loosely bound. They leave out the layer's own vibrations and the entropy of its arrangements.", "°C": [200, 300, 400], "forward": {"rev-vdW-DF2_zero_point_change_to_the_top_eV": -0.06, "rev-vdW-DF2_prefactor_over_the_top_at_300_°C_per_s": "2.3e+13", "log10_rate_constant_per_s": {"rev-vdW-DF2": [4.3, 6.0, 7.1], "r²SCAN+rVV10": [2.5, 4.4, 5.8], "optB88-vdW": [5.0, 6.5, 7.6], "RPBE": [5.1, 6.7, 7.7], "range": [2.6, 2.3, 1.9], "range_without_RPBE": [2.5, 2.1, 1.8]}}, "backward": {"rev-vdW-DF2_zero_point_change_to_the_top_eV": -0.03, "rev-vdW-DF2_prefactor_over_the_top_at_300_°C_per_s": "7.7e+12", "log10_rate_constant_per_s": {"rev-vdW-DF2": [2.9, 4.6, 5.9], "r²SCAN+rVV10": [0.0, 2.2, 3.9], "optB88-vdW": [4.0, 5.6, 6.7], "RPBE": [2.9, 4.7, 5.9], "range": [4.0, 3.4, 2.8], "range_without_RPBE": [4.0, 3.4, 2.8]}}, "from_the_gas": {"about": "Of an ideal gas that is trapped at every collision, and then either leaves or takes this step, on 15 sites a nm². It assumes a free way to where the path begins, which may be a ready hole in the layer, so the real chance may be orders of magnitude lower.", "collisions_per_site_and_s_at_10_Pa": [11000.0, 9600.0, 8900.0], "log10_chance_per_collision_if_the_way_in_is_free": {"rev-vdW-DF2": [0.0, 0.0, 0.0], "r²SCAN+rVV10": [0.0, 0.0, 0.0], "optB88-vdW": [0.0, 0.0, 0.0], "RPBE": [-5.0, -5.2, -5.3], "range": [5.0, 5.2, 5.3], "range_without_RPBE": [0.0, 0.0, 0.0]}}}, "in_rev-vdW-DF2": {"apart": {"AlH(CH3)2*": "Al to 4 Al and 1 Ru; C to 1 Al (×2); H to 1 Al; Al to a spectator's Cl", "Al(CH3)2*": "Al to 4 Al and 1 Ru; C to 1 Al; Al to a spectator's Cl", "H*": "H to 1 Ru"}, "along_the_path": {"before": {"eV_against_the_top_on_the_structures_mesh": -0.43, "parting_Al1–H10_Å": 1.82, "bonded": "Al to 4 Al and 1 Ru; C to 1 Al; H to 1 Al; Al to a spectator's Cl"}, "top": {"eV_against_the_top_on_the_structures_mesh": 0.0, "parting_Al1–H10_Å": 3.07, "bonded": "Al to 4 Al and 1 Ru; C to 1 Al; H to 1 Al; Al to a spectator's Cl"}, "after": {"eV_against_the_top_on_the_structures_mesh": -0.15, "parting_Al1–H10_Å": 3.61, "bonded": "Al to 4 Al and 1 Ru; C to 1 Al; H to 2 Al; Al to a spectator's Cl"}}, "at_the_top": {"bonds_to_the_slab_Å": {"Al1–Al(s)": [2.63, 2.87, 2.91, 3.06], "Al1–Ru(s)": [2.75], "C2–Al(s)": [2.17], "H10–Al(s)": [1.65]}, "own_bonds_Å": {"Al1–C2": 2.12, "Al1–C6": 1.96}, "bader_charge_e": -0.11, "bader_charges_e": {"Al1": 2.06, "C2": -0.98, "C6": -0.71}, "work_function_eV": {"the_layer_alone": 5.76, "with_it": 5.43}, "wavenumbers_cm-1": "256i 102 177 186 188 208 214 230 269 316 445 532 580 624 663 684 690 1184 1225 1374 1387 1389 1401 1589 2898 2935 2939 2990 3014 3024", "to_the_nearest_spectators_Å": ["Al1–Cl(l) 2.33", "H3–Cl(l) 2.79", "H5–Cl(l) 2.82"], "structure_Å": "Al1 0.00 0.00 1.65; C2 0.14 -2.06 2.14; H3 0.64 -3.04 1.97; H4 0.69 -1.70 3.03; H5 -0.90 -2.29 2.44; C6 -1.04 0.80 3.12; H7 -1.58 1.71 2.84; H8 -1.78 0.08 3.49; H9 -0.34 1.05 3.94; H10 -3.04 0.26 1.35; Ru(s) -0.06 0.24 -1.09; Al(s) -0.40 2.47 -0.11; Al(s) 2.16 0.67 -0.10; Al(s) -2.32 -0.15 -0.08; Al(s) 0.35 -1.99 -0.02; Cl(l) 2.18 0.63 2.19; Cl(l) 1.11 -5.78 2.10; Cl(l) -3.65 -2.82 2.10"}}, "run_times": ["a search for a fragment's layers with the learned potential PET-MAD (104 atoms): 2,814 s on 16 vCPUs (AMD EPYC).", "anneals by molecular dynamics, and relaxations with a learned potential, and not DFT (90 atoms): 114 s on one shared H100.", "relaxations with a learned potential, and not DFT (90 atoms): 2 s on one shared H100.", "rev-vdW-DF2 relaxation of a slab in our DFT code, 5 runs (90 atoms): 58 to 205 s each on 16 vCPUs (AMD EPYC, Intel Xeon).", "rev-vdW-DF2 single point on a slab in our DFT code, with a search for lower electronic states, 3 runs (90 to 100 atoms): 25 to 278 s each on 16 vCPUs (AMD EPYC).", "a search for a fragment's poses with the learned potential PET-MAD (94 atoms): 849 s on 16 vCPUs (AMD EPYC).", "a search for a step's saddles with the learned potential PET-MAD, 2 runs (94 to 100 atoms): 1,301 to 1,784 s each on 16 vCPUs (AMD EPYC).", "a search for a fragment's poses among spectators with the learned potential PET-MAD (100 atoms): 678 s on 16 vCPUs (Intel Xeon).", "rev-vdW-DF2 search for a saddle and its ends in our DFT code, with the learned potential PET-MAD choosing the steps (100 atoms): 1,455 s on 16 vCPUs (Intel Xeon).", "r²SCAN+rVV10 single point on a slab in our DFT code, with a search for lower electronic states, 2 runs (90 to 100 atoms): 116 to 163 s each on 16 vCPUs (AMD EPYC).", "optB88-vdW single point on a slab in our DFT code, with a search for lower electronic states, 2 runs (90 to 100 atoms): 56 to 78 s each on 16 vCPUs (AMD EPYC, Intel Xeon).", "RPBE single point on a slab in our DFT code, with a search for lower electronic states, 2 runs (90 to 100 atoms): 41 to 101 s each on 16 vCPUs (AMD EPYC, Intel Xeon).", "rev-vdW-DF2 force constants of an adsorbate by finite differences in our DFT code, 2 runs (100 atoms): 322 to 356 s each on 16 vCPUs (AMD EPYC)."]}